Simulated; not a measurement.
{"material": "P6/mmm TaB₂(10-11) on Imm2 Cu₂SnTe₃(010)", "family": "joints between two conductors", "design": {"substrate": "Cu2SnTe3", "film": "TaB2", "fit": 1}, "method": "One abrupt interface between two stoichiometric slabs in vacuum, at 0 K, with the film strained to the substrate. Indices are on the axes of each space group's standard setting. Each crystal was relaxed beforehand in r²SCAN+rVV10 in VASP. The learned potential PET-MAD ranked its faces and endings, and with D3 chose the arrangement, and but for magnetic metals and some other magnets set the film's thinning and inner displacements and each slab's far face, which DFT holds as they are. r²SCAN+rVV10 in our DFT code (PAW, 480 eV, dipole correction) relaxed up to 6 Å on each side of the interface, and the same atoms of each slab alone, for up to three pairs of endings. The values are those of the pair with the highest work of separation less the cost of its two cuts, which is the potential's less what the bare slabs gain in DFT.", "check_against_measurements": {"summary": "The works were compared with published values for 30 pairs. The 6 pairs of solid elements, whose values rest on estimated surface energies, were 0.27 J/m² off (root mean square), but the 24 of a metal on a carbide, nitride or boride, mostly measured as liquid drops and then raised by 28% (the median by which the solid metals' calculated surface energies exceed their liquids' measured surface tensions), were 1.3 J/m² too high on average, and their differences hardly beat predicting none (1.15 against 1.26 J/m²). The work functions of 41 faces, nearly all of elements, were 0.31 eV off, and 0.11 eV too low on average. Works between other compounds, and the distance, are unchecked. About a fifth of the library was added after this comparison: most of its magnets, ordered alloys and semimetals, every crystal of over 24 atoms, and those with Pr, Nd or a noble gas.", "properties": {"work of separation": {"bar": "missed, with an error in a change of 1.18 J/m², against a bar of 0.45 and 1.44 for predicting no change", "least_change_taken_as_resolved": "1.45 J/m²"}, "contact potential": {"bar": "missed, with an error in a change of 0.41 eV, against a bar of 0.30 and 0.82 for predicting no change", "least_change_taken_as_resolved": "0.45 eV"}}}, "warnings": ["Nothing tests how far the two crystals would react in time, or whether this interface could be grown. Other faces, endings or oxygen contents can give very different values."], "caution": "Some of these results are doubtful; see the notes after them.", "substrate": {"formula": "Cu2SnTe3", "space_group": "Imm2", "lattice_lengths_A": [4.349, 12.919, 6.039], "face": "(010)", "cells_in_the_ending": 1, "outer_planes_before_relaxing": "CuTe, SnTe at 2.3 Å", "on_the_relaxed_bare_face": "each element's outermost atom lies at a depth of 0.0 Å for Te, 0.7 Å for Cu and 2.4 Å for Sn", "bare_work_function_eV": 4.55}, "film": {"formula": "TaB2", "space_group": "P6/mmm", "lattice_lengths_A": [3.082, 3.082, 3.31], "face": "(10-11)", "cells_in_the_ending": 1, "outer_planes_before_relaxing": "B, Ta at 0.3 Å, B at 0.7 Å, B at 2.1 Å", "on_the_relaxed_bare_face": "each element's outermost atom lies at a depth of 0.0 Å for B and 0.4 Å for Ta", "note": "The lattice lengths are the unstrained crystal's, and the bare levels the strained film's.", "bare_work_function_eV": 4.5}, "fit": "4 cells of TaB₂(10-11) on 2 of Cu₂SnTe₃(010), with [1-210] along [001], in 52.5 Å² and 96 atoms; the film is strained by +2.3% and −2.0% in the plane and +0.4% along its normal", "values": {"work_of_separation_J_per_m2": 1.19, "shortest_distance_across_A": 2.08, "contact_potential_eV": -0.05}, "standard_errors": {}, "definitions": {"work_of_separation_J_per_m2": "The energy to part the interface into two relaxed slabs, with the film still strained.", "shortest_distance_across_A": "The shortest distance between an atom of the substrate and one of the film.", "contact_potential_eV": "The film's work function less the substrate's, on the bare faces that join."}, "search": ["the learned potential PET-MAD, with D3's dispersion, relaxed 32 placings, and has a work of separation of 1.56 J/m² for this one", "Cu₂SnTe₃ ends, before relaxing and in one cell of its face, in CuTe, SnTe at 2.3 Å", "TaB₂ ends, before relaxing and in one cell of its face, in B, Ta at 0.3 Å, B at 0.7 Å, B at 2.1 Å"], "other_endings": [], "bonding": "shortest distance across 2.08 Å (B–Cu, the film's atom first); contacts within 1.17 times their covalent radii and 0.7 Å of both atoms' shortest: B–Cu 3.8 per nm² at 2.08–2.24 Å, B–Te 3.8 per nm² at 2.38–2.44 Å, Ta–Cu 1.9 per nm² at 2.80 Å, Ta–Te 7.6 per nm² at 2.80–3.00 Å", "structure": {"cell_A": [[0.0, 6.039, 0.0], [-8.699, 0.0, 0.0], [0.0, 0.0, 38.4]], "symbols": "Te Cu Sn Te Cu Te Te Cu Sn Te Cu Te Te Cu Sn Te Cu Te Te Cu Sn Te Cu Te B Ta B B Ta B B Ta B B Ta B B Ta B B Ta B B Ta B B Ta B B Ta B B Ta B B Ta B B Ta B B Ta B B Ta B B Ta B B Ta B B Ta B B Ta B B Ta B B Ta B B Ta B B Ta B B Ta B B Ta B", "substrate_atoms": 24, "positions_from_the_learned_potential_A": [[-2.19, 4.52, 7.07], [-4.36, 5.58, 7.78], [-2.18, 3.2, 9.48], [-0.01, 1.37, 9.52], [-8.7, 0.0, 11.71], [-2.17, 4.7, 11.83], [-8.68, 1.82, 13.45], [-2.26, 2.93, 13.69], [-4.34, 0.26, 16.39], [-2.09, 4.37, 15.86], [-1.56, 3.59, 18.28], [-4.15, 3.11, 18.41], [-6.53, 4.52, 7.07], [-0.01, 5.58, 7.78], [-6.53, 3.2, 9.48], [-4.36, 1.37, 9.52], [-4.35, 0.0, 11.71], [-6.52, 4.7, 11.83], [-4.39, 1.54, 13.8], [-6.46, 3.04, 13.81], [-0.07, 0.25, 15.7], [-6.66, 4.44, 16.07], [-7.9, 4.54, 18.44], [-8.27, 1.58, 18.3], [-6.53, 4.65, 31.33], [-4.72, 3.14, 30.92], [-7.19, 3.14, 30.95], [-8.31, 3.14, 29.28], [-6.45, 4.65, 28.93], [-0.21, 4.65, 28.6], [-5.72, 3.14, 27.21], [-8.18, 3.14, 26.86], [-6.28, 4.65, 26.52], [-7.42, 4.65, 25.13], [-5.52, 3.14, 24.79], [-7.98, 3.14, 24.43], [-4.77, 4.65, 23.06], [-7.23, 4.65, 22.7], [-5.35, 3.14, 22.37], [-6.45, 3.15, 20.89], [-4.59, 4.68, 20.73], [-7.02, 4.65, 20.3], [-2.18, 0.12, 31.33], [-0.38, 4.65, 30.92], [-2.84, 4.65, 30.95], [-3.96, 4.65, 29.28], [-2.11, 0.12, 28.93], [-4.56, 0.12, 28.6], [-1.37, 4.65, 27.21], [-3.83, 4.65, 26.86], [-1.93, 0.12, 26.52], [-3.07, 0.12, 25.13], [-1.17, 4.65, 24.78], [-3.63, 4.65, 24.44], [-0.42, 0.12, 23.03], [-2.88, 0.12, 22.73], [-1.01, 4.65, 22.35], [-2.13, 4.67, 20.83], [-0.24, 0.11, 20.66], [-2.75, 0.13, 20.34], [-6.53, 1.63, 31.33], [-4.72, 0.12, 30.92], [-7.19, 0.12, 30.95], [-8.31, 0.12, 29.28], [-6.45, 1.63, 28.93], [-0.21, 1.63, 28.6], [-5.72, 0.12, 27.21], [-8.18, 0.12, 26.86], [-6.28, 1.63, 26.52], [-7.42, 1.63, 25.13], [-5.52, 0.12, 24.79], [-7.98, 0.12, 24.43], [-4.77, 1.63, 23.07], [-7.23, 1.63, 22.72], [-5.37, 0.12, 22.39], [-6.44, 0.12, 20.83], [-4.58, 1.61, 20.74], [-6.99, 1.64, 20.32], [-2.18, 3.14, 31.33], [-0.38, 1.63, 30.92], [-2.84, 1.63, 30.95], [-3.96, 1.63, 29.28], [-2.11, 3.14, 28.93], [-4.56, 3.14, 28.6], [-1.37, 1.63, 27.21], [-3.83, 1.63, 26.86], [-1.93, 3.14, 26.52], [-3.07, 3.14, 25.13], [-1.16, 1.63, 24.77], [-3.63, 1.64, 24.44], [-0.42, 3.14, 23.04], [-2.87, 3.14, 22.7], [-1.01, 1.63, 22.34], [-2.12, 1.62, 20.86], [-0.23, 3.16, 20.67], [-2.63, 3.13, 20.21]], "relaxed_positions_A": [[-2.19, 4.52, 7.07], [-4.36, 5.58, 7.78], [-2.18, 3.2, 9.48], [-0.01, 1.37, 9.52], [-8.7, 0.0, 11.71], [-2.17, 4.7, 11.83], [-8.69, 1.83, 13.43], [-2.28, 2.93, 13.69], [-4.35, 0.27, 16.39], [-2.1, 4.34, 15.86], [-1.57, 3.46, 18.27], [-4.17, 3.06, 18.4], [-6.53, 4.52, 7.07], [-0.01, 5.58, 7.78], [-6.53, 3.2, 9.48], [-4.36, 1.37, 9.52], [-4.35, 0.0, 11.71], [-6.52, 4.7, 11.83], [-4.41, 1.54, 13.79], [-6.48, 3.04, 13.82], [-0.12, 0.27, 15.66], [-6.69, 4.46, 16.06], [-7.94, 4.48, 18.46], [-8.26, 1.54, 18.26], [-6.48, 4.65, 31.35], [-4.67, 3.14, 30.95], [-7.14, 3.14, 30.97], [-8.26, 3.14, 29.31], [-6.4, 4.65, 28.96], [-0.16, 4.65, 28.62], [-5.67, 3.14, 27.24], [-8.13, 3.14, 26.89], [-6.23, 4.65, 26.54], [-7.37, 4.65, 25.15], [-5.47, 3.14, 24.81], [-7.94, 3.14, 24.45], [-4.76, 4.65, 23.07], [-7.23, 4.65, 22.73], [-5.34, 3.14, 22.39], [-6.46, 3.14, 20.91], [-4.59, 4.66, 20.74], [-7.02, 4.64, 20.32], [-2.13, 0.12, 31.35], [-0.32, 4.65, 30.95], [-2.79, 4.65, 30.97], [-3.91, 4.65, 29.31], [-2.05, 0.12, 28.96], [-4.51, 0.12, 28.62], [-1.32, 4.65, 27.24], [-3.78, 4.65, 26.89], [-1.88, 0.12, 26.54], [-3.02, 0.12, 25.15], [-1.13, 4.65, 24.82], [-3.59, 4.64, 24.46], [-0.4, 0.12, 23.05], [-2.87, 0.12, 22.75], [-1.0, 4.64, 22.35], [-2.11, 4.67, 20.82], [-0.23, 0.12, 20.68], [-2.75, 0.12, 20.36], [-6.48, 1.63, 31.35], [-4.67, 0.12, 30.95], [-7.14, 0.12, 30.97], [-8.26, 0.12, 29.31], [-6.4, 1.63, 28.96], [-0.16, 1.63, 28.62], [-5.67, 0.12, 27.24], [-8.13, 0.12, 26.89], [-6.23, 1.63, 26.54], [-7.37, 1.63, 25.15], [-5.49, 0.11, 24.84], [-7.94, 0.12, 24.46], [-4.76, 1.63, 23.08], [-7.22, 1.62, 22.76], [-5.36, 0.11, 22.41], [-6.43, 0.11, 20.82], [-4.6, 1.62, 20.76], [-7.0, 1.64, 20.35], [-2.13, 3.14, 31.35], [-0.32, 1.63, 30.95], [-2.79, 1.63, 30.97], [-3.91, 1.63, 29.31], [-2.05, 3.14, 28.96], [-4.51, 3.14, 28.62], [-1.32, 1.63, 27.24], [-3.78, 1.63, 26.89], [-1.88, 3.14, 26.54], [-3.02, 3.14, 25.15], [-1.12, 1.63, 24.81], [-3.58, 1.64, 24.46], [-0.41, 3.14, 23.06], [-2.85, 3.14, 22.73], [-1.0, 1.63, 22.37], [-2.12, 1.61, 20.88], [-0.24, 3.13, 20.71], [-2.62, 3.12, 20.21]], "largest_force_eV_per_A": 0.028}, "notes_on_the_results": {"warnings": ["Cu₂SnTe₃ has few states at its Fermi level, which its faces, strain or doping can therefore move, and it's calculated without spin–orbit coupling.", "The joined cell has rearranged, moving an atom of Cu in Cu₂SnTe₃ by 2.1 Å, and another search could end elsewhere.", "The crystals have begun to react or mix, and the values include that. These atoms have lost at least half of their shortest bonds to their own crystal, and are bonded to the other: 1 Te of Cu₂SnTe₃ (from Cu to B)."]}, "run_times": ["structure search with the learned potential PET-MAD and D3 (96 atoms): 133 s on 16 vCPUs (Intel Xeon).", "r²SCAN+rVV10 relaxation of a slab in our DFT code, 3 runs (24 to 96 atoms): 49 to 234 s each on 16 vCPUs (AMD EPYC, Intel Xeon).", "r²SCAN+rVV10 single point of a slab in our DFT code (96 atoms): 170 s on 60 vCPUs (Intel Xeon).", "r²SCAN+rVV10 single point of a slab in our DFT code, 2 runs (24 to 72 atoms): 94 to 99 s each on 16 vCPUs (AMD EPYC, Intel Xeon)."]}